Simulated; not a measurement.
{"formula": "Bi2W3O10(TeO3)2", "space_group": "C2/c", "property": "band gap", "method": {"name": "HSE06, without phonons or spin–orbit coupling, but for the values that name the coupling", "program": "dft"}, "notes": ["The change that spin–orbit coupling makes to the gap is from HSE06 made self-consistent with it.", "HSE06's band edges weren't searched for again with the coupling, so its gap with that may really be narrower."], "caution": "The crystal's structure or ground state is in some doubt; see the notes after the results.", "values": {"band_gap_eV": 4.21, "gap_type": "direct", "valence_top_at": "Γ", "conduction_bottom_at": "Γ", "least_direct_gap_eV": 4.21, "band_gap_with_spin_orbit_eV": 3.95, "gap_type_with_spin_orbit": "indirect", "least_direct_gap_with_spin_orbit_eV": 4.02}, "structure": {"cell": {"a": 21.457, "b": 5.57, "c": 12.953, "beta": 124.2}, "sites": [["Bi", "8f", 0.2227, 0.1726, 0.3443], ["W", "4e", 0, 0.3605, 0.25], ["W", "8f", 0.1276, 0.145, 0.9646], ["Te", "8f", 0.0936, 0.303, 0.6555], ["O", "8f", 0.0436, 0.343, 0.8763], ["O", "8f", 0.0476, 0.1548, 0.3753], ["O", "8f", 0.0848, 0.4173, 0.2391], ["O", "8f", 0.1202, 0.111, 0.794], ["O", "8f", 0.1256, 0.0644, 0.0971], ["O", "8f", 0.1964, 0.3722, 0.0295], ["O", "8f", 0.1925, 0.3943, 0.7183], ["O", "8f", 0.1953, 0.1145, 0.4909]], "relaxed_in": "r²SCAN", "starting_structure": "a calculated one from the Materials Project"}, "ground_state": {"method": "r²SCAN", "program": "dft", "energy_above_hull_meV_per_atom": 0, "band_gap_eV": 3.38, "band_gap_with_spin_orbit_eV": 3.16, "magnetic_order": "none"}, "notes_on_the_results": {"notes": ["The remaining notes are on the crystal's structure and ground state.", "The ground state's band edges weren't searched for again with spin–orbit coupling, so its gap with that may be too wide."], "on_the_method": {"known_error": "In our tests on 35 oxides of early transition metals to which it gave over 4 eV, HSE06's gap was always wider than the measured one, mostly an edge of absorption, by 1.0 eV on average."}}, "run_times": {"this_property": ["HSE06 single point with band energies (46 atoms, 16 k-points, bands at 4 k-points): 70 s on 32 vCPUs (AMD EPYC).", "HSE06 single point with band energies (46 atoms, 9 k-points, bands at 1 k-point): 54 s on 16 vCPUs (AMD EPYC).", "HSE06+SOC single point with band energies (46 atoms, 9 k-points, bands at 1 k-point): 4.8 min on 32 vCPUs (AMD EPYC).", "Together these used 3.4 vCPU-hours."]}}